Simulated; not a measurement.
{"property": "core-level binding energies and their shifts (XPS)", "molecule": "Sn(OtBu)4", "molecule_name": "tetrakis(tert-butoxo)tin", "structure_from": "One conformer of a single free molecule, which r²SCAN+rVV10 in our DFT code relaxed from the learned potential OrbMol's. Some such vapours are largely dimers, and some of these compounds may never have been made.", "series": ["Core levels of compounds of Sn, as free molecules, changing the ligands", "Core levels of the compounds M(OtBu)4, as free molecules, changing the central atom M"], "definition": "A binding energy is the energy that takes one electron out of that atom's core shell, with the other electrons relaxed and the nuclei held, as in the main line of an X-ray photoelectron spectrum (XPS). It counts from the vacuum level. A shift is this line less the other, so that a positive one is a higher binding energy. Its initial-state part is the change in the depth of the shell's Kohn–Sham level without a hole, and its final-state part is the rest, which is negative where the hole is better screened. Satellites, multiplets and vibrations are left out.", "method": "Plane-wave PAW DFT in VASP 6.6.1, in r²SCAN, HSE06, RPBE and PBEsol, all on that one structure, with a cutoff of 450 eV, real-space projectors, Gaussian smearing of 0.05 eV and a cube 19 Å wide, with the Coulomb kernel cut off. The PAW files are Sn_d, C, O and H. Each energy is the difference of two self-consistent total energies, with and without the hole (ΔSCF). The hole is spherical and has no spin, and the rest of the core is frozen. The runs have no spin. The electron leaves the molecule. With a hole the bands' fillings are held, with few or no empty bands, so VASP's warnings of too few bands and of their order are expected. The energy is minimised until a step gains under 3 meV, or for at most 40 steps (twice, if those still gain over 30), in PBEsol from the ground state's orbitals, and then in each other functional from the last one's. That aims at the state which grows out of the ground state, though where the hole pulls an empty level down, electrons can drift into it. Charges are Bader's, from critic2, and count the hole's own. They're only a rough guide to a shift, since a hole makes its atom's basin swell, and the border between two atoms of one element moves easily.", "scale": "The calculation gives only differences, so each functional is made to match one measured line of each element, which no shift depends on: Sn 3d5/2 at 484.9 eV from the Fermi level in white tin (as given by the X-Ray Data Booklet), with HSE06 made to match r²SCAN on SnMe4 gas instead; C 1s at 290.84 eV in CH4 gas (as given by Wang and Chong, 2025); O 1s at 539.9 eV in H2O gas (as given by Ozaki et al., 2016). ", "known_errors": "Our lab check was on free molecules. r²SCAN missed 90 measured shifts between two gases or two atoms of one by 0.14 eV on average, or 7% of their mean size (HSE06 by 0.16 eV, RPBE by 0.21 eV and PBEsol by 0.17 eV), and by 0.8 at most, and had the right sign in 86 of the 86 of 0.2 eV or more. That met our own marks. The scale of Sn is set in a metallic crystal, and carries over to other materials less well. On such scales r²SCAN's binding energies of gases were off from measurements by -0.1 to +0.1 eV for Sn, -1.2 to -0.3 eV for Ti, -1.1 to -0.3 eV for Cr, +0.3 to +0.4 eV for Fe and +0.2 to +0.9 eV for Co (at most 0.3%), and no other element was tested. A distance between such a line and another element's has that error too, and shifts between like compounds should be surer. On the molecules by which we chose the PAW files, r²SCAN's shifts differed on average from those of all-electron PySCF, whose whole core relaxes, by 0.03 eV for Sn (1%; 5 molecules; 0.17 eV in the final-state part alone), 0.05 eV for C (1%; 10 molecules; 0.03 eV in the final-state part alone) and 0.03 eV for O (2%; 8 molecules; 0.05 eV in the final-state part alone). A line also depends on its structure: bonds 0.02 Å shorter moved one molecule's Hf 4f by 0.22 eV.", "lines": [{"line": "Sn 3d5/2", "atom": "Sn1", "which_is": "Sn bonded to 4 O", "atoms_like_it_with_itself": 1, "bond_lengths_ang": {"O": [1.96, 1.96, 1.96, 1.96]}, "binding_energy_eV": {"r²SCAN": 492.2, "HSE06": 492.37, "RPBE": 491.95, "PBEsol": 491.99}, "shifts": [{"from": "free SnMe4's Sn bonded to 4 C", "eV": {"r²SCAN": 0.92, "HSE06": 1.09, "RPBE": 0.82, "PBEsol": 0.81}, "initial-state_part_in_r²SCAN_eV": 1.01, "final-state_part_in_r²SCAN_eV": -0.09}], "in_r²SCAN": {"bader_charge_without_and_with_the_hole_e": [2.37, 2.63]}}, {"line": "C 1s", "atom": "C2", "which_is": "C bonded to 3 H and C", "atoms_like_it_with_itself": 12, "bond_lengths_ang": {"H": [1.09, 1.09, 1.09], "C": [1.52]}, "binding_energy_eV": {"r²SCAN": 290.06, "HSE06": 290.09, "RPBE": 290.02, "PBEsol": 290.09}, "shifts": [{"from": "free CH4's C bonded to 4 H", "eV": {"r²SCAN": -0.78, "HSE06": -0.75, "RPBE": -0.82, "PBEsol": -0.75}, "initial-state_part_in_r²SCAN_eV": 0.12, "final-state_part_in_r²SCAN_eV": -0.9}], "in_r²SCAN": {"bader_charge_without_and_with_the_hole_e": [0.03, -1.07], "range_of_the_like_atoms'_initial-state_shifts_from_this_one_eV": [-0.09, 0.13]}}, {"line": "C 1s", "atom": "C3", "which_is": "C bonded to O and 3 C", "atoms_like_it_with_itself": 4, "bond_lengths_ang": {"O": [1.44], "C": [1.52, 1.52, 1.52]}, "binding_energy_eV": {"r²SCAN": 291.73, "HSE06": 291.82, "RPBE": 291.62, "PBEsol": 291.81}, "shifts": [{"from": "free CH4's C bonded to 4 H", "eV": {"r²SCAN": 0.89, "HSE06": 0.98, "RPBE": 0.78, "PBEsol": 0.97}, "initial-state_part_in_r²SCAN_eV": 2.21, "final-state_part_in_r²SCAN_eV": -1.32}], "in_r²SCAN": {"bader_charge_without_and_with_the_hole_e": [0.54, -0.56]}}, {"line": "O 1s", "atom": "O4", "which_is": "O bonded to C and Sn", "atoms_like_it_with_itself": 4, "bond_lengths_ang": {"C": [1.44], "Sn": [1.96]}, "binding_energy_eV": {"r²SCAN": 536.43, "HSE06": 536.45, "RPBE": 536.29, "PBEsol": 536.54}, "shifts": [{"from": "free H2O's O bonded to 2 H", "eV": {"r²SCAN": -3.47, "HSE06": -3.45, "RPBE": -3.61, "PBEsol": -3.36}, "initial-state_part_in_r²SCAN_eV": -0.55, "final-state_part_in_r²SCAN_eV": -2.92}], "in_r²SCAN": {"bader_charge_without_and_with_the_hole_e": [-1.17, -0.7]}}], "agreement_of_the_functionals": {"shifts_whose_sign_they_agree_on": 4, "shifts_whose_sign_they_disagree_on": 0, "their_mean_span": "0.21 eV, or 14% of the shifts' mean size"}, "structure": {"about": "In Å. The atoms with lines are numbered.", "atoms": ["Sn1 0.00 0.00 0.00", "C2 1.46 -3.43 1.99", "C3 0.30 -2.52 1.60", "O4 0.82 -1.70 0.53", "C -0.28 -1.48 -2.86", "C 0.89 -0.51 -2.82", "C 2.20 -1.26 -2.58", "C 0.96 0.31 -4.10", "O 0.71 0.46 -1.77", "H -0.19 -2.17 -3.70", "H -1.22 -0.93 -2.97", "H -0.33 -2.08 -1.95", "H 3.03 -0.55 -2.53", "H 2.16 -1.80 -1.63", "H 2.40 -1.97 -3.38", "H 1.14 -0.34 -4.96", "H 1.78 1.03 -4.04", "H 0.03 0.85 -4.26", "C 1.77 2.88 2.53", "C 1.68 2.19 1.18", "C 2.83 1.20 1.01", "C 1.66 3.21 0.05", "O 0.41 1.49 1.20", "H 2.68 3.48 2.60", "H 1.76 2.15 3.34", "H 0.91 3.55 2.67", "H 3.79 1.72 1.07", "H 2.78 0.72 0.03", "H 2.79 0.44 1.78", "H 2.59 3.79 0.03", "H 1.55 2.70 -0.92", "H 0.82 3.90 0.18", "C -0.13 -1.66 2.77", "C -0.87 -3.34 1.07", "H 2.30 -2.83 2.35", "H 1.80 -4.00 1.13", "H 1.16 -4.12 2.78", "H -0.45 -2.28 3.61", "H 0.70 -1.02 3.11", "H -0.97 -1.02 2.50", "H -1.68 -2.68 0.75", "H -1.26 -4.01 1.84", "H -0.55 -3.94 0.21", "C -3.00 1.39 1.46", "C -2.88 0.85 0.04", "C -2.42 1.94 -0.92", "C -4.20 0.24 -0.43", "O -1.94 -0.25 0.04", "H -2.04 1.78 1.80", "H -3.31 0.60 2.14", "H -3.74 2.20 1.50", "H -2.27 1.53 -1.92", "H -3.16 2.74 -0.98", "H -1.48 2.38 -0.58", "H -4.49 -0.57 0.24", "H -4.09 -0.16 -1.43", "H -4.99 1.00 -0.43"]}, "run_times": ["the ground state of a molecule in VASP, in PBEsol and then RPBE and then r²SCAN and then HSE06 (57 atoms): 709 s on 16 vCPUs (AMD EPYC).", "a core hole of a molecule in VASP, in PBEsol and then RPBE and then r²SCAN and then HSE06, 4 runs (57 atoms): 401 to 601 s each on 16 vCPUs (AMD EPYC, Intel Xeon)."]}